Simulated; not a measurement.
{"material": "amorphous Ta₇₇Si₂₃", "nominal_atomic_percent": {"Si": 23.0, "Ta": 77.0}, "how_its_cells_were_made": "The learned potential PET-MAD-S 1.6 cooled 6 melts of about 100 atoms (starting temperature 3300 to 3700 K) at 36 to 40 K/ps, with its pressure corrected to DFT's, to 45% of their starting temperature, and then to 300 K in a few ps. VASP, in r²SCAN at one k-point, without spin, then relaxed each glass's atoms and volume at 0 K. So fast a quench leaves more disorder than a real glass has, and the composition may really crystallise or unmix.", "cell": "Number 1 of 6. One cell's values scatter about the glass's.", "atoms_in_the_cell": {"Si": 23, "Ta": 76}, "structure": {"method": "A learned potential's quench, relaxed in r²SCAN by VASP.", "cubic_cell_side_angstrom": 11.966, "positions_angstrom": {"Si": [[4.67, 8.59, 11.04], [10.83, 0.21, 2.35], [8.47, 7.7, 9.39], [6.49, 4.9, 6.52], [8.09, 9.75, 7.53], [0.12, 8.8, 9.17], [11.75, 0.88, 5.47], [10.75, 4.18, 1.2], [9.68, 8.6, 3.98], [3.98, 3.41, 11.32], [10.6, 11.12, 11.76], [4.14, 7.65, 7.04], [7.1, 2.55, 0.86], [3.2, 6.18, 8.9], [7.04, 0.83, 5.66], [5.61, 6.08, 1.55], [0.62, 8.8, 5.4], [2.74, 11.61, 7.97], [5.7, 11.84, 10.14], [9.91, 3.77, 8.66], [0.49, 6.47, 0.81], [6.21, 10.24, 3.05], [0.92, 1.78, 10.26]], "Ta": [[7.8, 10.22, 5.04], [3.06, 2.3, 6.7], [6.34, 4.61, 11.4], [0.3, 8.26, 2.78], [7.75, 2.71, 7.4], [9.12, 5.38, 6.76], [0.97, 3.37, 5.3], [11.21, 10.63, 4.32], [1.31, 7.35, 7.42], [1.62, 4.1, 0.76], [7.7, 3.45, 4.5], [5.5, 5.68, 4.09], [5.45, 10.03, 7.39], [8.18, 6.52, 4.54], [7.64, 0.09, 8.48], [3.27, 1.63, 3.16], [8.2, 0.32, 11.44], [0.37, 10.63, 7.33], [11.36, 1.62, 0.25], [2.08, 0.06, 5.08], [10.69, 6.48, 8.84], [7.71, 5.16, 9.16], [3.79, 6.11, 11.44], [2.91, 9.65, 6.24], [4.95, 3.93, 8.66], [4.71, 8.48, 1.64], [10.39, 2.82, 6.27], [9.45, 6.09, 11.48], [9.23, 2.13, 2.03], [11.23, 6.51, 5.23], [6.83, 9.61, 9.78], [6.59, 0.9, 2.93], [2.19, 3.9, 9.51], [10.13, 6.73, 2.19], [2.94, 6.5, 2.23], [8.99, 3.33, 11.25], [0.53, 5.23, 3.06], [3.5, 1.38, 9.73], [5.24, 2.84, 5.21], [2.2, 8.68, 0.44], [3.93, 11.25, 2.1], [2.54, 9.46, 3.51], [10.1, 4.26, 3.84], [0.92, 11.18, 10.28], [5.61, 6.98, 9.14], [5.09, 1.16, 0.34], [3.52, 10.86, 11.31], [6.34, 10.38, 0.5], [0.19, 4.73, 7.44], [3.73, 5.12, 6.57], [6.91, 7.56, 6.82], [0.69, 1.54, 7.8], [2.36, 6.9, 4.88], [4.79, 11.52, 4.95], [5.11, 8.42, 4.63], [1.05, 6.51, 10.29], [10.35, 1.09, 9.5], [11.63, 4.02, 10.52], [7.5, 7.98, 2.33], [9.35, 0.94, 4.4], [4.9, 3.65, 1.94], [5.21, 0.96, 7.57], [6.81, 7.29, 11.62], [9.89, 10.17, 9.35], [6.6, 2.24, 10.01], [2.8, 8.93, 9.21], [0.99, 11.06, 1.54], [2.33, 1.41, 0.42], [8.78, 10.67, 2.33], [0.27, 2.29, 2.87], [3.02, 4.19, 3.84], [8.85, 9.1, 11.82], [9.79, 11.75, 6.85], [8.01, 4.88, 1.88], [11.53, 8.64, 11.7], [10.17, 8.51, 6.78]]}}, "density": {"method": "The volume that VASP's r²SCAN gave after the learned potential's quench.", "known_error": "Against 31 measured amorphous metals it was 3% high on average, and its root-mean-square error in a change was 9%.", "g_per_cm3": 14.0}, "resistivity": {"method": "Calculated by the Kubo–Greenwood formula, in r²SCAN without spin, by our plane-wave PAW DFT code, at 500 eV on a shifted 3×3×3 mesh. The formula's delta function is broadened to a half-width of 0.1 eV at 1/e of its height. The conductivity is averaged over the axes. The structure is VASP's relaxed one, with no thermal motion, so the temperature enters only by the Fermi function. Spin–orbit coupling, localisation beyond the cell, and a real sample's impurities, voids and surfaces are left out.", "known_error": "It narrowly missed our bar on 93 measured amorphous metals with under 40% of Mn, Fe and Co. It was about 10% low on average, and the root-mean-square error of the logarithm was 26% (32% among films), against 53% for one constant. By a split made afterwards, the 71 that are based on transition metals give 21% against 28%, with 83% of clearly different pairs in the right order, where our bar is 85%. All ten that measure over 300 µΩ cm came out at 0.4 to 0.7 of that. Only one of the 93 held nitrogen, and none was a boride or phosphide of an early transition metal.", "cautions": ["Some of these results are doubtful; see the notes after them."], "at_300_k_microohm_cm": 183.0, "at_other_broadenings_microohm_cm": {"0.05 eV": 187.0, "0.2 eV": 176.0, "0.4 eV": 170.0}, "notes_on_the_results": {"cautions": ["In this cell, the program found no broadening at which the conductivity is level at 300 K.", "Among the checked alloys that were calculated at 100 to 200 µΩ cm, one constant did as well as this method (22%), so a small difference from another such alloy may not be real."]}}, "density_of_states": {"method": "Our sums over the same levels, in r²SCAN without spin, by our plane-wave PAW DFT code, each broadened by exp(−x²/s²) with s = 0.15 eV, and counting both spins.", "known_error": "It wasn't checked against measurements. A measured Sommerfeld coefficient is larger than the bare one, by the electrons' coupling to vibrations and spins.", "at_the_fermi_level_per_ev_and_atom": 0.59}, "run_times": ["r²SCAN ground state and Kubo–Greenwood sums in our DFT code (99 atoms): 234 s on 16 vCPUs (AMD EPYC)."]}